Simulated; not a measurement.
{"formula": "NbO2", "space_group": "I4_1/a", "property": "the electronic and static permittivities, Born charges and optical vibrations at Γ", "method": {"name": "the dielectric response, starting from the crystal as relaxed in PBEsol", "program": "our DFT code", "run_in": "PBEsol", "as_run": ["Our DFT code calculated the response to a field and the vibrations at Γ by perturbation theory in PBEsol, for the relaxed crystal. The k-mesh may be coarse for the vibrations. It wasn't refined further, since a small error in their forces would change the static permittivity by under 4%."], "by_quantity": ["birefringence: PBEsol, of the electrons alone, at long wavelengths; in size", "refractive index: PBEsol, of the electrons alone, at long wavelengths"], "in_general": "Perturbation theory gives the electronic permittivity and, except in most magnets, the Born charges. Where it can't take the ground state's functional, another stands in. Harmonic vibrations give the ions' part. Against measurements, r²SCAN's electronic permittivity was typically 5% off (HSE06's 2%), at worst 31% high or 66% low, and the top frequency 3%. Across 120 crystals, r²SCAN's static permittivity was typically 4% off below 20, and 21% above. Our DFT code gives the electrons' response and force constants. A repeat uses VASP. Our own scripts take slopes where runs give only forces or Berry phases, impose symmetry and sum rules, find the modes, and apply Gonze and Lee's formulas.", "caveats": ["In our tests r²SCAN's ε∞ was 7% above measurement in GaAs, but 29% in Cu₂O, whose band edge has d states."]}, "caution": "Some of these results are doubtful; see the notes after them.", "structure": {"origin_choice": 2, "cell": {"a": 13.629, "c": 5.993}, "sites": [["Nb", "16f", 0.1127, 0.1225, 0.4743], ["Nb", "16f", 0.1246, 0.3826, 0.2215], ["O", "16f", 0.0134, 0.3728, -0.0184], ["O", "16f", 0.028, 0.3771, 0.5077], ["O", "16f", 0.1246, 0.0234, 0.7491], ["O", "16f", 0.1259, 0.0126, 0.255]], "relaxed_in": "PBEsol", "starting_structure": "a measured one from the Crystallography Open Database"}, "values": {"electronic_permittivity": 14.49, "static_permittivity": 51.6, "refractive_index": 3.806, "birefringence": 0.348, "lowest_optical_vibration_at_Γ_in_cm⁻¹": 67, "highest_vibration_at_Γ_without_the_longitudinal_shift_in_cm⁻¹": 747, "highest_vibration_at_Γ_with_the_longitudinal_shift_in_cm⁻¹": 747}, "notes_on_the_results": {"notes": ["Our DFT code calculated the response to a field and the vibrations at Γ by perturbation theory in PBEsol, for the relaxed crystal. The k-mesh may be coarse for the vibrations. It wasn't refined further, since a small error in their forces would change the static permittivity by under 4%.", "Electronic permittivity ε∞, with the ions held: 15.36 in the plane of a and b and 12.75 along c, with a mean of 14.49. Well below the gap and above the vibrations, the mean gives a refractive index of 3.806, and the birefringence is 0.348, with the lower index for a field along c. In PBEsol, whose gaps are usually too narrow, the least direct gap is only 0.53 eV, so the index and the figures that follow from it may be too large. In our tests r²SCAN's ε∞ was 7% above measurement in GaAs, but 29% in Cu₂O, whose band edge has d states.", "Born charges in e, as means over directions: Nb1 +5.75 (principal values +3.66, +5.50 and +8.09), Nb2 +4.21 (principal values +1.24, +2.98 and +8.43), O1 −1.73 (principal values −3.76, −1.49 and +0.08), O2 −2.51 (principal values −4.01, −2.44 and −1.08), O3 −3.21 (principal values −5.37, −3.12 and −1.13), O4 −2.52 (principal values −5.58, −1.42 and −0.56).", "Static permittivity, with the ions free and the cell held: 60.5 in the plane of a and b and 33.6 along c, with a mean of 51.6. Of the 37.1 that the ions add to the mean, 18.3 comes from the vibration at 109 cm⁻¹ (kinetic energy 68% Nb and 32% O), 4.08 from that at 239 cm⁻¹ (88% O and 12% Nb) and 3.19 from that at 67 cm⁻¹ (58% Nb and 42% O). The polar vibrations' mean frequency, weighted by what each adds and taken over inverse squares, is 122 cm⁻¹.", "Optical vibrations at Γ, without the longitudinal shift, run from 67 to 747 cm⁻¹, and number 141. The lowest one's kinetic energy is 58% Nb and 42% O, and the highest one's 91% O. With the field that a long polar wave brings, the polar vibrations reach 740 cm⁻¹ at most, so the highest frequency is still the 747 of one that isn't polar."], "on_the_method": {"caveats": ["In PBEsol, whose gaps are usually too narrow, the least direct gap is only 0.53 eV, so the index and the figures that follow from it may be too large."]}}, "run_times": {"this_calculation": ["Our DFT code, PBEsol DFPT Γ-point phonons, permittivity and Born charges with their ground state (48 atoms, 81 k-points, 160-point k-mesh for the field's response in a reduced basis): 72 min on 32 vCPUs (Intel Xeon)."]}}